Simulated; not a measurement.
{"title": "The residual resistivity of Ir (fcc) with Ge on sites of Ir, 12.0 for each 100 of all its sites", "composition, at.%": {"Ir": 88.0, "Ge": 12.0}, "the perfect crystal": "Ir (fcc), Fm-3m (225)", "series": ["The residual resistivity of Ir (fcc) with Ge on sites of Ir", "The residual resistivity of Ir (fcc) with defects, about 12 for each 100 of all the crystal's sites", "The residual resistivity of metals with Ge on sites of the host, about 12 for each 100 of all the crystal's sites"], "method": "The Kubo–Greenwood formula, summed by our own script on the levels and velocities of plane-wave PAW DFT in VASP 6.6.1, in r²SCAN, PBEsol and LDA, all on structures that PBEsol relaxed at 400 eV on 2×2×2 k-points. Each method has one self-consistent run on each cell, on 8 other inequivalent k-points, at 400 eV, with a Gaussian smearing of 0.1 eV and the PBE PAW datasets Ge and Ir. The runs have no spin, and no moments were tried. A periodic cell conducts perfectly by itself, so each one's conductivity, as a mean over directions, was summed with an added scattering rate η of 0.1 to 0.5 eV (a Lorentzian's half width), and fitted to 1/(ρ + aη) + cη. The result is the cells' mean ρ, and the extrapolation is our own. The atoms are at rest, so it leaves out phonons, as well as grain boundaries, surfaces, spin–orbit coupling and localisation beyond the cell.", "structures found by": "Three supercells of different shapes each had 208 Ir sites. In each, 25 random Ir atoms were replaced by Ge. Each cell was shaken and relaxed on the learned potential PET-MAD, and PBEsol then relaxed its atoms and its cell. The disorder is frozen in, and wasn't annealed. We didn't calculate whether the crystal would hold so much, or would hold it in this form, so a real film may instead have other defects, clusters or a second phase.", "our tests": "We compared about 680 of our results with about 3 defects for each 100 sites, in PBEsol, with the dilute limit by another method and program, which they needn't match exactly. In hosts with ample carriers, about 530 defects with no spin gave a median of 0.99 times that limit, with four fifths between 0.78 and 1.22 times, and all between 0.3 and 2.5. Another 70 weak scatterers, whose limit is under 5 µΩ·cm, gave 0.8 to 2.3 times, and 34 that were run with spin 0.2 to 1.9. In semimetals and other hosts with few carriers, 46 gave 0.1 to 3.3 times. That leaves out the cases that we call unresolved and ten whose guests lay in another place, and no larger amount was compared. The functionals share these errors, so their spread is no bound on them.", "lab check": "This method narrowly passed its lab check on crystals. r²SCAN (or PBEsol, for three with moments) was off by a factor of 1.32 on average, where our limit for passing is 1.35, against the measured residual resistivities of 21 crystals with 2 to 26% of vacancies or solutes. It gave 0.6 to 1.3 times the measured value, but 3.5 times for one nitride whose perfect crystal is unstable. It put in the right order all ten pairs that differ only in amount, and whose measured values differ by over 20%. None had interstitials or exchanged atoms, and none was of NiAl, TiN, Ru, Mo, Rh or Ir.", "results": {"r²SCAN": {"the residual resistivity, in µΩ·cm": 57.7, "the same from each cell alone, µΩ·cm": [59.3, 59.5, 54.3], "the same from η of 0.2 to 0.6 eV, µΩ·cm": 58.1, "the same for the perfect crystal, which should give zero, µΩ·cm": 0.1, "states at the Fermi level, per eV and atom": 0.8, "the perfect crystal's states there": 0.81}, "PBEsol": {"the residual resistivity, in µΩ·cm": 55.8, "the same from each cell alone, µΩ·cm": [57.0, 57.8, 52.5], "the same from η of 0.2 to 0.6 eV, µΩ·cm": 56.2, "the same for the perfect crystal, which should give zero, µΩ·cm": 0.1, "states at the Fermi level, per eV and atom": 0.86, "the perfect crystal's states there": 0.84}, "LDA": {"the residual resistivity, in µΩ·cm": 55.1, "the same from each cell alone, µΩ·cm": [56.3, 57.0, 52.0], "the same from η of 0.2 to 0.6 eV, µΩ·cm": 55.5, "the same for the perfect crystal, which should give zero, µΩ·cm": 0.1, "states at the Fermi level, per eV and atom": 0.86, "the perfect crystal's states there": 0.84}}, "the methods' range, as % of their mean": 5, "the resistivity over the number of defects for each 100 of all the sites, µΩ·cm": {"r²SCAN": 4.8, "PBEsol": 4.6, "LDA": 4.6}, "each element's rough share of the states at the Fermi level within the atoms' spheres, in r²SCAN, %": {"Ir": 98, "Ge": 2}, "the relaxed cells, in PBEsol": {"density, g/cm³": 20.8, "the perfect crystal's density, g/cm³": 22.6, "swelling over the perfect crystal with as many sites, % by volume (unsure by 0.5 points or more)": 0.6, "the largest principal strain of any cell against the perfect crystal, at equal volumes, % (unsure by up to 2 points)": 0.4, "rms move of the atoms from their sites, Å": 0.08, "shortest and typical distance from an atom of the first element to the nearest of the second, Å": {"Ge–Ge": [2.76, 2.95], "Ge–Ir": [2.49, 2.59], "Ir–Ir": [2.6, 2.68]}}, "the first cell": {"vectors, Å": [[3.868, -9.645, 9.599], [3.824, -7.707, -11.492], [13.417, 5.762, 0.024]], "atoms, Å": [["Ge", 15.34, -13.61, -1.94], ["Ge", 19.13, -9.7, -1.88], ["Ge", 15.36, -11.42, 0.06], ["Ge", 7.76, -5.84, -9.52], ["Ge", 5.7, -9.64, -7.86], ["Ge", 11.51, -3.98, -7.6], ["Ge", 5.78, -11.62, -5.64], ["Ge", 15.34, -5.78, -1.88], ["Ge", 9.52, -13.4, 0.05], ["Ge", 5.74, -7.75, -5.78], ["Ge", 7.7, -9.64, -1.9], ["Ge", 13.48, -9.67, 3.86], ["Ge", 5.73, -5.81, -3.82], ["Ge", 9.66, -4.0, -1.95], ["Ge", 17.26, -3.87, 5.81], ["Ge", 15.34, 1.87, -5.76], ["Ge", 5.68, -3.87, -1.82], ["Ge", 7.55, -1.84, -1.97], ["Ge", 9.63, 0.08, -1.97], ["Ge", 3.87, -7.66, 0.01], ["Ge", 9.67, -1.95, 0.2], ["Ge", 9.53, -7.81, 5.76], ["Ge", 11.51, -5.79, 5.82], ["Ge", 13.53, -3.79, 5.82], ["Ge", 11.47, 3.87, 0.0], ["Ir", 17.22, -3.87, -9.58], ["Ir", 17.23, -5.84, -7.65], ["Ir", 17.25, -7.72, -5.69], ["Ir", 15.38, -11.57, -3.9], ["Ir", 17.28, -9.65, -3.73], ["Ir", 19.19, -7.73, -3.78], ["Ir", 17.03, -11.68, -1.83], ["Ir", 11.52, -5.82, -9.58], ["Ir", 13.53, -3.94, -9.56], ["Ir", 15.29, -1.96, -9.59], ["Ir", 9.57, -9.63, -7.64], ["Ir", 11.49, -7.71, -7.66], ["Ir", 13.42, -5.8, -7.64], ["Ir", 15.35, -3.87, -7.61], ["Ir", 9.6, -11.59, -5.71], ["Ir", 11.51, -9.63, -5.75], ["Ir", 13.43, -7.71, -5.73], ["Ir", 15.36, -5.81, -5.72], ["Ir", 17.34, -3.88, -5.8], ["Ir", 9.65, -13.5, -3.76], ["Ir", 11.52, -11.54, -3.81], ["Ir", 13.43, -9.65, -3.82], ["Ir", 15.33, -7.71, -3.82], ["Ir", 17.27, -5.79, -3.81], ["Ir", 9.56, -15.44, -1.94], ["Ir", 11.49, -13.6, -1.74], ["Ir", 13.37, -11.52, -1.91], ["Ir", 15.33, -9.59, -1.9], ["Ir", 17.22, -7.68, -1.89], ["Ir", 17.33, -9.63, 0.01], ["Ir", 19.2, -7.7, 0.03], ["Ir", 5.74, -7.66, -9.62], ["Ir", 9.81, -3.68, -9.54], ["Ir", 7.56, -7.81, -7.55], ["Ir", 9.58, -5.79, -7.67], ["Ir", 13.35, -2.0, -7.68], ["Ir", 15.3, -0.03, -7.66], ["Ir", 7.74, -9.71, -5.7], ["Ir", 9.58, -7.72, -5.73], ["Ir", 11.51, -5.83, -5.7], ["Ir", 13.45, -3.88, -5.71], ["Ir", 15.35, -1.93, -5.73], ["Ir", 7.72, -11.58, -3.79], ["Ir", 9.6, -9.63, -3.8], ["Ir", 11.52, -7.72, -3.79], ["Ir", 13.42, -5.79, -3.81], ["Ir", 15.36, -3.87, -3.82], ["Ir", 7.69, -13.47, -1.88], ["Ir", 9.65, -11.56, -1.9], ["Ir", 11.49, -9.62, -1.9], ["Ir", 13.44, -7.73, -1.88], ["Ir", 17.26, -3.87, -1.9], ["Ir", 7.68, -15.44, -0.01], ["Ir", 11.57, -11.56, 0.03], ["Ir", 13.43, -9.63, 0.06], ["Ir", 15.33, -7.75, 0.05], ["Ir", 17.25, -5.8, 0.05], ["Ir", 13.38, -11.52, 2.03], ["Ir", 15.36, -9.64, 1.98], ["Ir", 17.28, -7.73, 1.94], ["Ir", 3.8, -7.68, -7.69], ["Ir", 5.79, -5.72, -7.77], ["Ir", 7.72, -3.84, -7.63], ["Ir", 7.66, -5.78, -5.79], ["Ir", 9.61, -3.85, -5.72], ["Ir", 11.49, -1.93, -5.69], ["Ir", 13.41, -0.05, -5.75], ["Ir", 5.78, -9.64, -3.8], ["Ir", 7.66, -7.68, -3.88], ["Ir", 9.56, -5.79, -3.83], ["Ir", 11.51, -3.85, -3.84], ["Ir", 13.42, -1.95, -3.8], ["Ir", 15.35, -0.03, -3.82], ["Ir", 5.75, -11.56, -1.9], ["Ir", 9.61, -7.72, -1.89], ["Ir", 11.54, -5.79, -1.89], ["Ir", 13.43, -3.88, -1.89], ["Ir", 15.34, -1.97, -1.88], ["Ir", 7.65, -11.54, 0.01], ["Ir", 9.59, -9.66, 0.05], ["Ir", 11.51, -7.71, 0.04], ["Ir", 13.44, -5.81, 0.04], ["Ir", 15.35, -3.85, 0.07], ["Ir", 7.64, -13.52, 1.96], ["Ir", 9.6, -11.58, 1.92], ["Ir", 11.5, -9.63, 1.94], ["Ir", 13.44, -7.71, 1.96], ["Ir", 15.35, -5.81, 1.95], ["Ir", 17.25, -3.88, 1.97], ["Ir", 15.37, -7.72, 3.88], ["Ir", 17.26, -5.81, 3.88], ["Ir", 3.94, -5.83, -5.74], ["Ir", 5.72, -3.83, -5.8], ["Ir", 7.64, -1.97, -5.7], ["Ir", 3.84, -7.74, -3.82], ["Ir", 7.49, -3.94, -3.82], ["Ir", 9.46, -2.08, -3.64], ["Ir", 11.52, -0.05, -3.81], ["Ir", 13.45, 1.91, -3.83], ["Ir", 5.76, -7.74, -1.89], ["Ir", 7.68, -5.86, -1.88], ["Ir", 11.36, -1.92, -1.77], ["Ir", 13.44, -0.04, -1.89], ["Ir", 5.72, -9.63, 0.05], ["Ir", 7.68, -7.72, 0.03], ["Ir", 9.61, -5.81, 0.05], ["Ir", 11.59, -3.9, 0.06], ["Ir", 13.44, -1.96, 0.02], ["Ir", 15.36, -0.06, 0.01], ["Ir", 5.76, -11.55, 1.93], ["Ir", 7.69, -9.64, 1.93], ["Ir", 9.6, -7.72, 1.97], ["Ir", 11.5, -5.79, 1.98], ["Ir", 13.44, -3.89, 1.98], ["Ir", 15.36, -1.95, 1.98], ["Ir", 7.66, -11.55, 3.84], ["Ir", 9.6, -9.63, 3.85], ["Ir", 11.51, -7.71, 3.84], ["Ir", 13.41, -5.76, 3.93], ["Ir", 15.37, -3.87, 3.85], ["Ir", 13.47, -7.73, 5.79], ["Ir", 15.38, -5.85, 5.8], ["Ir", 3.75, -3.82, -3.9], ["Ir", 5.73, -1.91, -3.85], ["Ir", 7.74, -0.02, -3.93], ["Ir", 3.9, -5.72, -1.99], ["Ir", 11.54, 1.88, -1.91], ["Ir", 13.41, 3.81, -1.86], ["Ir", 5.79, -5.81, 0.02], ["Ir", 7.81, -3.74, -0.17], ["Ir", 11.6, -0.01, 0.08], ["Ir", 13.45, 1.89, 0.04], ["Ir", 5.77, -7.72, 1.94], ["Ir", 7.68, -5.77, 1.92], ["Ir", 9.59, -3.86, 1.93], ["Ir", 11.56, -1.95, 1.97], ["Ir", 13.47, -0.02, 1.95], ["Ir", 5.76, -9.65, 3.83], ["Ir", 7.66, -7.7, 3.85], ["Ir", 9.64, -5.82, 3.92], ["Ir", 11.5, -3.85, 3.84], ["Ir", 13.45, -1.96, 3.91], ["Ir", 15.36, -0.02, 3.88], ["Ir", 5.75, -11.54, 5.79], ["Ir", 7.66, -9.65, 5.77], ["Ir", 15.38, -1.87, 5.8], ["Ir", 11.44, -7.7, 7.6], ["Ir", 13.5, -5.86, 7.75], ["Ir", 15.38, -3.88, 7.64], ["Ir", 1.93, -3.88, -1.92], ["Ir", 3.84, -1.94, -1.91], ["Ir", 5.72, 0.0, -1.9], ["Ir", 3.81, -3.88, 0.04], ["Ir", 5.76, -1.94, 0.02], ["Ir", 7.79, -0.09, -0.1], ["Ir", 9.63, 1.83, 0.01], ["Ir", 3.85, -5.77, 1.94], ["Ir", 5.77, -3.86, 1.91], ["Ir", 7.65, -1.94, 1.94], ["Ir", 9.6, -0.01, 1.93], ["Ir", 11.54, 1.88, 1.94], ["Ir", 3.87, -7.69, 3.85], ["Ir", 5.79, -5.78, 3.84], ["Ir", 7.69, -3.88, 3.82], ["Ir", 9.59, -1.94, 3.85], ["Ir", 11.53, -0.05, 3.86], ["Ir", 5.79, -7.72, 5.77], ["Ir", 7.68, -5.76, 5.78], ["Ir", 9.58, -3.86, 5.77], ["Ir", 11.49, -1.93, 5.76], ["Ir", 5.76, -9.65, 7.69], ["Ir", 7.69, -7.71, 7.71], ["Ir", 9.55, -5.75, 7.75], ["Ir", 1.92, -1.94, 0.0], ["Ir", 3.85, -0.02, -0.01], ["Ir", 5.75, 1.92, 0.01], ["Ir", 1.94, -3.87, 1.94], ["Ir", 3.85, -1.93, 1.91], ["Ir", 5.77, -0.01, 1.91], ["Ir", 3.86, -3.86, 3.85], ["Ir", 3.91, -5.8, 5.78], ["Ir", 3.86, -7.7, 7.69], ["Ir", 13.42, 5.75, 0.01]]}, "run_times": ["relaxations with the learned potential PET-MAD, and not DFT, 4 runs (208 atoms): 32 to 50 s each on 4 vCPUs (AMD EPYC).", "PBEsol relaxation, in VASP, 6 runs (208 atoms): 1,023 to 10,752 s each on 32 vCPUs (AMD EPYC, Intel Xeon).", "r²SCAN single point with optical matrix elements, in VASP, 6 runs (208 atoms): 3,081 to 19,764 s each on 32 vCPUs (AMD EPYC, Intel Xeon).", "PBEsol single point with optical matrix elements, in VASP, 6 runs (208 atoms): 2,370 to 5,722 s each on 32 vCPUs (AMD EPYC, Intel Xeon).", "LDA single point with optical matrix elements, in VASP, 6 runs (208 atoms): 1,721 to 6,789 s each on 32 vCPUs (AMD EPYC, Intel Xeon)."]}